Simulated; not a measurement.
{"formula": "Cs2ZrCl8", "space_group": "C2/m", "property": "refractive index and optical absorption", "method": {"name": "r²SCAN+rVV10 by independent particles, moved to HSE06's gap, without excitons, local fields, phonons or spin–orbit coupling", "program": "dft", "known_error": "In our tests on 54 crystals with direct gaps over 1.2 eV, it missed the refractive index measured below the gap by 3% on average, while Abbe numbers were about a quarter too high, and absorption near the edge was often only half the measured."}, "notes": ["The onsets rest on HSE06's gap, which is too narrow in such halides, and leave out excitons, which lower a real edge and so take back part of that error. In our tests on five, that gap lay from 1.5 eV under the measured edge of absorption to 0.3 above it.", "Coordinates of k are in the reciprocal axes of the conventional cell.", "The remaining notes are on the crystal's structure and ground state.", "The gap of a halide in r²SCAN+rVV10 is typically 25 to 35% too narrow, by our tests."], "caution": "The crystal's structure or ground state is in some doubt; see the notes after the results.", "values": {"refractive_index_at_long_wavelengths": 1.76, "electronic_permittivity": 3.08, "refractive_index_at_589_nm": 1.8, "refractive_index_at_589_nm_by_polarisation": {"along c": 1.72, "along b": 1.73, "perpendicular to the bc plane": 1.94}, "birefringence_at_long_wavelengths": 0.185, "birefringence_at_589_nm": 0.222, "abbe_number": 23, "onset_of_direct_absorption_at_1_per_μm_eV": 4.27, "onset_above_band_gap_eV": 0.16, "onset_of_direct_absorption_at_10_per_μm_eV": 4.34, "direct_absorption_at_589_nm_per_μm": 0, "efficiency_of_an_ideal_solar_cell_0.5_μm_thick_by_direct_absorption_percent": 0.0}, "structure": {"cell": {"a": 16.668, "b": 7.099, "c": 8.647, "beta": 135.23}, "sites": [["Cs", "4i", 0.2649, 0, 0.7903], ["Zr", "2a", 0, 0, 0], ["Cl", "4i", 0.1661, 0, 0.0439], ["Cl", "4i", 0.4136, 0, 0.3763], ["Cl", "8j", 0.0878, 0.2445, 0.2815]], "relaxed_in": "r²SCAN+rVV10", "starting_structure": "a guess, made by putting other elements into a known structure and scaling its cell"}, "ground_state": {"method": "r²SCAN+rVV10", "program": "dft", "energy_above_hull_meV_per_atom": 50, "magnetic_order": "none"}, "notes_on_the_results": {"notes": ["Every transition is moved up by 1.04 eV, which makes the least direct gap 4.14 eV, as in HSE06. The band gap in HSE06 is 4.11 eV, and without phonons nothing is absorbed between the two.", "The transition across r²SCAN+rVV10's least direct gap, at the zone-boundary point k = (0, 0, 0.5), is forbidden or nearly so: its Kane energy 2|p|²/m is under 0.01 eV. The first transition at that point whose mean Kane energy is 1 eV or more lies 0.68 eV higher.", "Some polarisation reaches 1 per μm at 4.25 eV, and at 5.02 eV all of them do, a spread of 0.78 eV. The first polarisation lies at 32° from a and the last at 6° from c, 83° apart.", "Up to 11 eV, the mean ε₂, smoothed by 0.1 eV, has 5 peaks, of which the lowest in energy and the most prominent are 2.1 at 4.8 eV, 4.4 at 6.1 eV, 2.8 at 8.3 eV and 5.3 at 9.4 eV.", "The remaining notes are on the crystal's structure and ground state.", "The crystal's relaxation moved far from the starting structure."]}, "run_times": {"this_property": ["HSE06 single point with band energies (11 atoms, 16 k-points, bands at 6 k-points): 6 s on 16 vCPUs (AMD EPYC).", "r²SCAN+rVV10 single point with independent-particle optics (11 atoms, 48 k-points, 111 bands, k·p interpolation between the k-points): 58 s on 4 vCPUs (Intel Xeon).", "r²SCAN+rVV10 single point with independent-particle optics (11 atoms, 48 k-points, 1 k-point for the optics, 31 empty bands): 50 s on 4 vCPUs (Intel Xeon).", "Together these used 8.8 vCPU-minutes."]}}